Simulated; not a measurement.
{"formula": "Ba3La2UAs6", "space_group": "C2/m", "property": "Bader charges", "method": {"name": "r²SCAN+rVV10, with Bader's analysis of the density", "program": "our DFT code", "known_error": "In our tests on over 100 crystals, our DFT code's and VASP's mean charges of an element differed by 0.01 e in the median, and by about 0.3 e at most, in perchlorates, where our DFT code's match a calculation with all the electrons."}, "notes": ["A Bader charge is not an oxidation state: in a salt it's usually smaller, and in an alloy it also counts how the atoms share the space.", "Our own script averages the atoms' charges, and gives any maximum of the density on a bond between two like atoms of a non-metal or metalloid to those atoms.", "The values leave out spin–orbit coupling."], "caution": "The crystal's structure or ground state is in some doubt; see the notes after the results.", "values": {"mean_charges_e": {"Ba": 1.31, "La": 1.68, "U": 1.75, "As": -1.51}, "mean_basin_volumes_Å3": {"Ba": 28.8, "La": 23.4, "U": 20.9, "As": 37.0}}, "structure": {"cell": {"a": 7.632, "b": 13.202, "c": 7.884, "beta": 108.84}, "sites": [["Ba", "2a", 0, 0, 0], ["Ba", "4g", 0, 0.3286, 0], ["La", "4h", 0, 0.1659, 0.5], ["U", "2d", 0, 0.5, 0.5], ["As", "4i", 0.2658, 0, 0.7109], ["As", "8j", 0.2226, 0.3469, 0.7092]], "relaxed_in": "r²SCAN+rVV10", "starting_structure": "a calculated one from the Alexandria database"}, "ground_state": {"method": "r²SCAN+rVV10", "program": "our DFT code", "energy_above_hull_meV_per_atom": 41, "magnetic_order": "none"}, "notes_on_the_results": {"notes": ["The remaining notes are on the crystal's structure and ground state.", "At its size, the gap in r²SCAN+rVV10 is typically 20 to 40% too narrow, by our tests, and can be under half the real one."]}, "run_times": {"this_property": ["Our DFT code, r²SCAN+rVV10 single point with Bader charges (12 atoms, 96 k-points): 22 s on 16 vCPUs (AMD EPYC)."]}}